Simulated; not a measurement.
{"formula": "Rh5B2", "space_group": "C2/c", "property": "plasma frequency and Fermi velocity", "method": {"name": "r²SCAN", "program": "The DFT code and BoltzTraP2 26.3.1", "known_error": "In our tests on 28 metals, its plasma frequencies missed the measured ones by 13% in the median and were mostly too high, most of all in the magnets Fe and FeSn, at 1.7 and 2.6 times the measured."}, "notes": ["BoltzTraP2 interpolated the bands from 2822 irreducible k-points. The sums over the Fermi surface are at 300 K, without spin–orbit coupling. The plasma frequency is Drude's, unscreened. All electrons are taken to have one mean free path λ, which isn't calculated. Correlations that make electrons heavier are left out."], "structure": {"cell": {"a": 12.402, "b": 4.891, "c": 5.424, "beta": 97.07}, "sites": [["Rh", "4e", 0, 0.0784, 0.25], ["Rh", "8f", 0.0952, 0.4, 0.9181], ["Rh", "8f", 0.2171, 0.0626, 0.3113], ["B", "8f", 0.1115, 0.1992, 0.5743]], "relaxed_in": "r²SCAN", "starting_structure": "a calculated one from the Alexandria database"}, "values": {"plasma_frequency_eV": 2.69, "rms_fermi_velocity_1e5_m_per_s": 1.82, "resistivity_times_mean_free_path_1e-16_ohm_m2": 13.6, "lowest_plasma_frequency_eV": 2.49, "highest_plasma_frequency_eV": 2.94, "resistivity_times_mean_free_path_along_best_axis_1e-16_ohm_m2": 11.8, "resistivity_times_mean_free_path_along_worst_axis_1e-16_ohm_m2": 16.1}, "ground_state": {"method": "r²SCAN", "program": "dft", "energy_above_hull_meV_per_atom": 36, "magnetic_order": "none"}, "notes_on_the_results": {"notes": ["The plasma frequency is 2.94 eV at 24° from [10−1], 2.62 at 18° from [101] and 2.49 along b, with a root mean square of 2.69. On their own k-mesh, these sums have 0.97 states per eV and atom at the Fermi level.", "The resistivity times λ is 11.8 × 10⁻¹⁶ Ω m² at 15° from [10−1], 13.6 at 28° from [101] and 16.1 along b, with a harmonic mean of 13.6."]}, "run_times": {"this_property": ["r²SCAN single point with band energies, 10 runs (14 atoms, 288 k-points): from 13 s (bands at 137 k-points) to 28 s (bands at 384 k-points) on 16 vCPUs (AMD EPYC), summing to 3.2 min.", "BoltzTraP2, band interpolation and Boltzmann transport, 4 runs (14 atoms): from 5 s (10 bands, 137 irreducible k-points) to 54 s (11 bands, 2,822 irreducible k-points) on 4 vCPUs (AMD EPYC), summing to 76 s.", "Together these used 57 vCPU-minutes."]}}